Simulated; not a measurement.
{"formula": "NbNi3", "space_group": "Pmmn", "property": "relaxed structure and ground state", "method": {"name": "MS2", "program": "VASP 6.6.1", "in_general": "The crystal is relaxed with density functional theory in VASP, a plane-wave PAW code, using MS2, a meta-GGA functional, with spin. DFT starts from a learned potential's guess (PET-MAD or PET-OMat) where that lies near the starting structure, and from the starting structure too where the guess goes far. A few collinear magnetic orders are tried wherever a moment survives, and the relaxation keeps the starting symmetry unless such an order lowers it. All this is at 0 K, for perfectly ordered crystals, without zero-point energy, spin–orbit coupling, a Hubbard U or long-range dispersion forces. VASP gives the energies, forces and stresses, and our own optimiser moves the atoms and the cell, with the stress corrected for the finite cutoff. In our tests, runs on one structure settled in states up to 0.17 eV per atom apart, and volumes were up to 8% too small."}, "values": {"volume_Å3_per_atom": 11.93, "density_g_per_cm3": 9.36, "formation_energy_eV_per_atom": -0.262, "band_gap_eV": 0.0, "magnetic_order": "none"}, "structure": {"origin_choice": 2, "cell": {"a": 4.196, "b": 5.048, "c": 4.506}, "sites": [["Nb", "2a", 0.25, 0.25, 0.1502], ["Ni", "2b", 0.25, 0.75, 0.1836], ["Ni", "4e", 0.25, 0.0014, 0.6578]], "relaxed_in": "MS2", "starting_structure": "a measured one from the Crystallography Open Database", "before_relaxation": {"space_group": "Pmmn", "origin_choice": 2, "cell": {"a": 4.25, "b": 5.11, "c": 4.54}, "sites": [["Nb", "2a", 0.25, 0.25, 0.167], ["Ni", "2b", 0.25, 0.75, 0.167], ["Ni", "4e", 0.25, 0, 0.667]]}}, "measured": ["Measured at an unlisted temperature: a = 4.250 Å, b = 5.110 Å and c = 4.540 Å (Zhurnal Neorganicheskoi Khimii 3, 1626, 1958; COD 1522733). The relaxed volume is 3.2% smaller. In the measured cell, the relaxed fractional coordinates put every atom within 0.08 Å of its measured place."], "notes_on_the_results": {"notes": ["Relaxed NbNi₃: space group Pmmn, 8 atoms in the primitive cell, 11.93 Å³ per atom, 9.36 g/cm³", "Neighbours: Nb has 12 Ni at 2.53 to 2.61 Å [anticuboctahedron]. Ni1 has 8 Ni (2 at 2.49, 4 at 2.55 and 2 at 2.69 Å) and 4 Nb (2 at 2.53 and 2 at 2.58 Å) [anticuboctahedron]. Ni2 has 8 Ni at 2.49 to 2.69 Å and 4 Nb (1 at 2.55, 2 at 2.60 and 1 at 2.61 Å) [anticuboctahedron]. The shortest Nb–Nb distance is 3.55 Å.", "Formation energy: −0.262 eV per atom, from bcc Nb (space group Im-3m) and ferromagnetic fcc Ni (space group Fm-3m).", "Magnetism: no moments. No lower state came from starting with parallel or opposed spins.", "Band gap (MS2): none, so it is a metal. The density of states at the Fermi level, averaged over about 0.1 eV, is 0.65 per eV per atom."]}, "run_times": {"this_calculation": ["VASP, MS2 single point, 9 runs (8 atoms, light settings): from 7.6 min (240 k-points) to 24 min (240 k-points, spin-polarised) on 4 vCPUs (AMD EPYC), summing to 2.3 h.", "VASP, MS2 single point, 3 runs: from 6.1 min (8 atoms, 490 k-points) to 16 min (16 atoms, 120 k-points, spin-polarised, light settings) on 16 vCPUs (AMD EPYC), summing to 33 min.", "The learned potential PET-OMat, finite-difference Hessian to precondition DFT's relaxation, 2 runs (8 atoms): 8 to 14 s each on 4 vCPUs.", "VASP, MS2 relaxation, 2 runs (8 atoms): 11 min (200 k-points, 4 steps) and 13 min (490 k-points, 3 steps) on 16 vCPUs.", "VASP, MS2 single point with band energies (8 atoms, 490 k-points, bands at 220 k-points): 16 min on 16 vCPUs (AMD EPYC).", "Together these used 29 vCPU-hours."]}}